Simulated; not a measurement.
{"formula": "CsAsSe2", "space_group": "Pbca", "property": "Bader charges", "method": {"name": "r²SCAN+rVV10, with Bader's analysis of the density", "program": "our DFT code", "known_error": "In our tests on over 100 crystals, our DFT code's and VASP's mean charges of an element differed by 0.01 e in the median, and by about 0.3 e at most, in perchlorates, where our DFT code's match a calculation with all the electrons."}, "notes": ["Sites are numbered by element in the order of the structure's list, and are given only where an element's atoms differ by 0.05 e or more.", "A Bader charge is not an oxidation state: in a salt it's usually smaller, and in an alloy it also counts how the atoms share the space.", "Our own script averages the atoms' charges, and gives any maximum of the density on a bond between two like atoms of a non-metal or metalloid to those atoms.", "The remaining notes are on the crystal's structure and ground state.", "A real form can lie above another if it is made at high pressure or temperature. DFT can also misrank two forms, as r²SCAN puts rutile above anatase, and hcp Co above bcc.", "The gap in r²SCAN+rVV10 is typically 20 to 30% too narrow, by our tests."], "structure": {"cell": {"a": 6.806, "b": 9.651, "c": 16.533}, "sites": [["Cs", "8c", 0.1352, 0.1953, 0.0767], ["As", "8c", 0.2379, 0.0294, 0.2847], ["Se", "8c", 0.0155, 0.6323, 0.7153], ["Se", "8c", 0.1353, 0.029, 0.4184]], "relaxed_in": "r²SCAN+rVV10", "starting_structure": "a measured one from the Crystallography Open Database"}, "values": {"mean_charges_e": {"Cs": 0.8, "As": 0.46, "Se": -0.63}, "charges_of_unlike_sites_e": {"Se1": -0.5, "Se2": -0.76}, "mean_basin_volumes_Å3": {"Cs": 39.2, "As": 23.3, "Se": 36.6}}, "ground_state": {"method": "r²SCAN+rVV10", "program": "our DFT code", "energy_above_hull_meV_per_atom": 7, "magnetic_order": "none"}, "notes_on_the_results": {"notes": ["The remaining notes are on the crystal's structure and ground state.", "The crystal lies 7 meV per atom above another structure of this formula, a measured one (COD 2208447) in space group P2_1/c."]}, "run_times": {"this_property": ["Our DFT code, r²SCAN+rVV10 single point with Bader charges (32 atoms, 40 k-points): 31 s on 16 vCPUs (AMD EPYC)."]}}